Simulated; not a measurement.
{"title": "XeF₂ breaking its Xe–F bond, on bare NiAl(110)", "sort": "an etchant's dissociation", "process": "chemical etching, by neutral molecules or atoms in a vacuum, with no ions, light or solvent", "equation": "the surface + XeF₂(g) → F (on 1 Al) + XeF (on 1 Ni)", "notation": "A star marks an atom that is bound to the rest of the solid, a dot a dangling bond, and (g) one molecule or atom in the gas.", "surface": "bare NiAl(110).", "molecules": ["XeF₂, xenon difluoride"], "series": [{"series": "A molecule breaks one of its bonds on a bare surface (the surface: bare NiAl(110))", "what_changes": "the etchant", "here": "XeF₂"}, {"series": "A molecule breaks one of its bonds on a bare surface (the etchant: XeF₂)", "what_changes": "the surface and its site", "here": "bare NiAl(110)"}], "method": {"slab": "The slab was cut from the bulk crystal, with 4 atomic layers. The lowest 2 are held at the bulk's places. For this record DFT relaxed all but the 32 held atoms of the slab's 64 (Al₃₂Ni₃₂), in a periodic cell of 11.43 by 9.90 Å at 125° (0.92 nm²) that is 27.5 Å high.", "dft": "Plane-wave PAW DFT, with a cutoff of 570 eV (around which the plane waves fade out), a 3×3 mesh of k-points centred on Γ, Gaussian smearing of 0.2 eV and a dipole correction. Each gas is one molecule in a box, at the same cutoff. Structures were converged on r²SCAN+rVV10's own forces, to 0.03 eV/Å unless a doubt says otherwise, by our optimiser, in which a learned potential only chooses the next point. Each energy is then a single point with a search for lower electronic states, magnetic ones included. The values in rev-vdW-DF2 and RPBE are such single points on r²SCAN+rVV10's structures, and not those methods' own minima or saddles. RPBE has no dispersion term, so can put a state that dispersion binds, as it does a large adsorbed molecule, far too high.", "search": "Paths were searched with the potential PET-MAD (PET-MAD-S 1.6, learned from r²SCAN without spin), with D3(BJ) added. From 2 choices of reacting atoms it relaxed 80 poses with the bonds half made, tried to climb from 16 of them to saddles, and drove the bonds from 10 other starts, and found 10 paths, repeats included. The choices were of these sorts: with only F drawn to Al; with only F drawn to Ni. One of the lowest paths was then tried in DFT. A lower path, or another reaction altogether, may exist. Any barrier between the gas and the path's start wasn't searched for in DFT. Beside those counts, a second search from 40 new starts, with another learned potential, offered DFT no further path. The lowest product was sought from poses of the whole gas, and then by 387 relaxations in another learned potential, with the fragments set down at random sites or as in like cases' products. DFT relaxed 6 of the forms that those searches gave. The times that are listed leave out those searches' runs on the potentials.", "zero_point_terms": "They are harmonic, from the vibrations of 4 atoms at and around the reacting bonds, with all the others held."}, "known_errors": ["This sort of step hasn't been checked against measurements. Where 17 saddles from the same search were set against experiments, mostly for small molecules on silicon and metals, r²SCAN+rVV10's energy from the gas was off by 0.38 eV on average (70% of their mean size), and too low in 16. In a related check of 14 measured bonds of H, O, Cl and I atoms to metals, r²SCAN+rVV10 overbound by a mean 12% (28% in the four with a halogen), where RPBE erred by 5%.", "In a random 44 steps with a whole barrier, a harder search from another seed moved that by a mean 0.04 eV (3%), and lowered no highest saddle by over 0.05 eV, but in two it found only a barrier 0.3 or 0.5 eV (5 or 48%) higher. Of eight with a partial or stray path, it lowered one by 1.05 eV (75% of those barriers' mean). Of 11 with no barrier, it gave a saddle in one. ", "Energies are electronic ones, extrapolated to no smearing, with no zero-point, thermal or entropy terms and no spin–orbit coupling. They hold for this slab and coverage, and the slab's size wasn't varied for this case."], "reacting_bonds": {"mechanism_searched": "One Xe–F bond parts. The halves were drawn towards open atoms of the surface, but are free to end anywhere, or to part further.", "site_and_mechanism": "with only F drawn to Al", "bonds_to_break": ["F66–Xe65"], "pairs_that_the_search_drew_together": ["Al57–F66"]}, "outcome": "No barrier was found along this path. DFT followed it downhill to the reacted state. It starts 0.16 eV below the reactants apart, with the gas's nearest atom 3.4 Å from one of the surface's.", "values": [{"quantity": "barrier from the path's start to its end", "definition": "No saddle was found, in r²SCAN+rVV10. The other methods didn't test that.", "eV": {"r²SCAN+rVV10": 0.0}}, {"quantity": "reaction energy", "definition": "The energy of the path's end less that of the reactants apart. It's negative where the step releases energy. The product is the minimum in which this path ends, and may not be the lowest.", "eV": {"r²SCAN+rVV10": -2.73, "rev-vdW-DF2": -2.56, "RPBE": -1.96}, "agreement": "The slab's 2 methods with dispersion agree on the sign, and span 0.17 eV, or 6% of r²SCAN+rVV10's value. RPBE, without dispersion, has the same sign as r²SCAN+rVV10.", "zero_point_term_to_add_eV": {"r²SCAN+rVV10": -0.01}}], "notes": ["A separate search over sites and conformers found no product of this equation alone that lies more than 0.05 eV below this path's."], "states": {"about": "All of these are r²SCAN+rVV10's, unless a key names another method. An atom's number is its place in the cell, and a bonded neighbour is any atom within about 1.3 times the sum of the covalent radii, which at a saddle can be a mere contact. Energies count from the surface before the step, with any arriving gas far away. Where a molecule has no bound empty level, its LUMO is a state of its box. The dipole is the whole cell's, and is positive where its positive end is on top.", "in_order": [{"state": "the surface before the step", "is": "a minimum", "bonded_neighbours_Å": {"Al57": "Ni54 2.48, Ni51 2.48, Ni49 2.48, Ni52 2.48, Ni38 2.56, Ni36 2.56, Al59 2.86, Al63 2.86, Al41 2.91, Al44 2.91"}, "bader_charges_e": {"Al57": 1.51}, "work_function_eV": 4.87, "dipole_e_Å": 0.08}, {"state": "the arriving gas", "is": "a molecule of XeF₂", "lengths_Å": {"F66–Xe65": 1.99}, "bonded_neighbours_Å": {"Xe65": "F66 1.99, F67 1.99", "F66": "Xe65 1.99"}, "bader_charges_e": {"Xe65": 1.21, "F66": -0.6}, "homo_lumo_gap_eV": {"r²SCAN+rVV10": 4.71}}, {"state": "the path's start", "is": "no minimum, but the point from which DFT's free relaxation began, as the potential's search placed it", "energy_eV": -0.16, "lengths_Å": {"F66–Xe65": 2.01, "Al57–F66": 3.45}}, {"state": "the path's end", "is": "a minimum", "energy_eV": -2.73, "lengths_Å": {"F66–Xe65": 3.24, "Al57–F66": 1.68}, "bonded_neighbours_Å": {"Al57": "F66 1.68, Ni52 2.55, Ni54 2.55, Ni51 2.56, Ni49 2.56, Ni38 2.61, Ni36 2.61, Al63 2.91, Al59 2.92, Al41 3.00, Al44 3.01", "Xe65": "F67 2.19, Ni51 2.73", "F66": "Al57 1.68"}, "bader_charges_e": {"Al57": 1.98, "Xe65": 0.4, "F66": -0.89, "sum over the atoms from the gas": -1.11}, "work_function_eV": 6.82, "dipole_e_Å": -0.92, "other_bonds_since_the_reactants": "Ni51–Xe65 formed"}]}, "structures": {"about": "Positions in Å of the reacting groups and the atoms that hold them, with the vacuum along +z. The minima and saddles are r²SCAN+rVV10's. The slab is periodic in its plane, so two bonded atoms may be printed a cell apart.", "the path's start": "Ni51 5.71 4.04 11.95; Al57 4.28 6.06 12.17; Xe65 3.69 6.05 17.54; F66 3.61 6.25 15.54; F67 3.77 5.85 19.52", "the path's end": "Ni51 5.77 3.99 12.03; Al57 4.28 6.05 12.29; Xe65 5.93 3.68 14.74; F66 4.10 6.23 13.95; F67 5.93 3.64 16.93"}, "run_times": ["search for the step's paths with the learned potential PET-MAD and D3(BJ) (67 atoms): 628 s on 16 vCPUs (AMD EPYC).", "starts for a second search with the learned potential PET-MAD and D3(BJ) (67 atoms): 232 s on 8 vCPUs (AMD EPYC).", "searches for saddles and their ends with a learned potential, and not DFT (67 atoms): 24 s on one shared H100.", "r²SCAN+rVV10 relaxation, with the learned potential PET-MAD choosing the steps, 7 runs (64 to 67 atoms): 151 to 815 s each on 16 vCPUs (AMD EPYC 9755, Intel Xeon 6975P-C, Intel Xeon Platinum 8375C).", "r²SCAN+rVV10 single point, with a search for lower electronic states, 9 runs (64 to 67 atoms): 439 to 1,773 s each on 16 vCPUs (AMD EPYC, AMD EPYC 9755, Intel Xeon, Intel Xeon 6975P-C).", "r²SCAN+rVV10 relaxation of a molecule in the DFT code, with the learned potential PET-MAD choosing the steps (3 atoms): 23 s on 8 vCPUs (AMD EPYC).", "r²SCAN+rVV10 single point of a molecule in the DFT code, with a search for lower electronic states (3 atoms): 21 s on 8 vCPUs (AMD EPYC).", "r²SCAN+rVV10 search for saddles and their ends in the DFT code, with the learned potential PET-MAD choosing the steps (67 atoms): 934 s on 16 vCPUs (Intel Xeon).", "rev-vdW-DF2 single point of a molecule in the DFT code, with a search for lower electronic states (3 atoms): 26 s on 8 vCPUs (Intel Xeon).", "RPBE single point of a molecule in the DFT code, with a search for lower electronic states (3 atoms): 15 s on 8 vCPUs (Intel Xeon).", "rev-vdW-DF2 single point, with a search for lower electronic states, 2 runs (64 to 67 atoms): 330 to 376 s each on 16 vCPUs (Intel Xeon).", "RPBE single point, with a search for lower electronic states, 2 runs (64 to 67 atoms): 195 to 231 s each on 16 vCPUs (AMD EPYC, Intel Xeon).", "r²SCAN+rVV10 force constants by finite differences in the DFT code, 2 runs (64 to 67 atoms): 126 to 737 s each on 16 vCPUs (AMD EPYC).", "r²SCAN+rVV10 force constants by finite differences in the DFT code (3 atoms): 111 s on 8 vCPUs (Intel Xeon)."]}